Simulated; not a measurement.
{"material": "amorphous Pr₀.₇Ba₀.₃O₀.₈₂N₀.₃₅ on GaN", "family": "amorphous insulators on GaN and silicon carbide", "design": {"channel": "GaN", "host": "Pr", "guest": "Ba", "share": 0.3, "nitrogen": 0.3}, "what": "one cell of amorphous Pr₀.₇Ba₀.₃O₀.₈₂N₀.₃₅", "formula": "Ba12Pr28N14O33", "method": "Quenched from the melt with the learned potential PET-MAD, which also gave the vibrations, and relaxed with its cell in r²SCAN (our DFT code). The gap with vibrations is from one snapshot, so its difference from the gap at rest is noisy. A gap is at Γ. It passes over one filled level for every 20 anions, and up to as many empty ones that are spread over fewer than ten atoms. The optical permittivity is from r²SCAN in VASP.", "check_against_measurements": {"summary": "Barriers for holes were compared with 18 photoemission values from three groups, mostly of simple oxides on GaN. A change of insulator within one group's values was 0.63 eV off, against 1.03 eV for predicting no change, but among the metal oxides alone it was hardly better than predicting no change. Barriers for electrons failed the same check (1.6 eV off, no better than no change), and oxynitrides, the interface's own dipole and the other properties are unchecked.", "properties": {"barrier for holes": {"bar": "missed, with an error in a change of 0.63 eV, where 0.5 was allowed and predicting no change gives 1.03", "least_change_taken_as_resolved": "0.65 eV"}}, "failed": {"barrier for electrons": "an error in a change of 1.63 eV, against a bar of 0.50 and 1.60 for predicting no change"}}, "known_limit": "Against 12 measured cases on GaN and SiC, ten of this method's conduction edges were within about 0.8 eV, as often high as low. MgO's was about 3 eV too low, and that of an oxide of Al and Ti 1.5 eV too high. So a change in the barrier for electrons between insulators was no better than predicting none. Where our DFT code holds a lanthanide's 4f shell in the core, it uses pslibrary's PAW files with an added f projector. That projector was set by agreement with VASP, so a repeat in VASP isn't wholly independent.", "caveats": ["The learned potential treated Pr as La. DFT has Pr with its 4f shell in the core, so the edges leave out any 4f levels.", "By our own rule, a cell is partly crystallised if its cations' strongest Bragg peak is over half a perfect crystal's. Glassy ones have 0.15 to 0.4 of it, and some lie between.", "The hybrid's gaps of these glasses can miss those of real films by about 2 eV either way. Silica's is 9.9 eV against a measured 8.9 (Afanas'ev and Stesmans, 2000), and MgO's barriers on GaN are 2.3 eV for holes and 0.1 for electrons, against a measured 1.2 and 2.8 (Supardan and colleagues, 2019)."], "quench_ps": 13.8, "partly_crystallised": false, "density_g_cm3": 5.334, "optical_permittivity_zz": 4.52, "gap_ev": {"r2scan": 1.208, "hse06": 1.783, "dielectric_dependent_pbe0": 2.304, "dielectric_dependent_pbe0_with_vibrations": 2.371}, "cations": {"Ba": {"anions_around": 4.333, "median_bond_angstrom": 2.685}, "Pr": {"anions_around": 5.036, "median_bond_angstrom": 2.416}}, "largest_force_left_ev_angstrom": 0.042, "structure_from_learned_potential": {"lattice_angstrom": [[12.641, 0.0, 0.0], [0.0, 12.641, 0.0], [0.0, 0.0, 12.641]], "sites_fractional": [["Pr", 0.691, 0.8075, 0.6916], ["O", 0.0713, 0.7235, 0.8713], ["Pr", 0.6056, 0.412, 0.1994], ["Ba", 0.3635, 0.2714, 0.2899], ["O", 0.234, 0.6783, 0.3766], ["Pr", 0.7283, 0.6383, 0.0233], ["Ba", 0.2513, 0.3176, 0.7305], ["O", 0.2899, 0.4428, 0.4105], ["N", 0.9509, 0.3349, 0.0795], ["O", 0.5623, 0.5565, 0.0881], ["N", 0.3427, 0.0989, 0.1739], ["Pr", 0.7078, 0.1128, 0.7548], ["O", 0.4646, 0.8678, 0.092], ["N", 0.5014, 0.8238, 0.6165], ["O", 0.8373, 0.6983, 0.7208], ["Ba", 0.4044, 0.4799, 0.9902], ["O", 0.2767, 0.3791, 0.1524], ["N", 0.4745, 0.6176, 0.3509], ["Pr", 0.7506, 0.4103, 0.4839], ["Pr", 0.7154, 0.5377, 0.7391], ["Pr", 0.7749, 0.1721, 0.283], ["Ba", 0.9754, 0.3062, 0.5938], ["Pr", 0.9222, 0.8503, 0.8553], ["Pr", 0.1879, 0.5576, 0.5222], ["O", 0.9754, 0.014, 0.9165], ["O", 0.761, 0.2012, 0.9172], ["N", 0.0528, 0.7185, 0.5512], ["O", 0.6605, 0.0243, 0.1272], ["Pr", 0.6094, 0.9348, 0.4884], ["Ba", 0.831, 0.8885, 0.1772], ["O", 0.4871, 0.3058, 0.0722], ["Pr", 0.8867, 0.6414, 0.5483], ["O", 0.1209, 0.448, 0.6487], ["N", 0.7121, 0.2702, 0.1477], ["Pr", 0.0349, 0.6943, 0.055], ["Pr", 0.1239, 0.3816, 0.0517], ["Pr", 0.2596, 0.548, 0.2441], ["O", 0.063, 0.935, 0.7028], ["Ba", 0.9959, 0.5432, 0.7888], ["O", 0.024, 0.9338, 0.3927], ["O", 0.1274, 0.1749, 0.0182], ["O", 0.3558, 0.8373, 0.8202], ["O", 0.2517, 0.3654, 0.9154], ["Pr", 0.4916, 0.7058, 0.1798], ["Pr", 0.4396, 0.9962, 0.7525], ["Pr", 0.1189, 0.0744, 0.8219], ["N", 0.5798, 0.3593, 0.3888], ["O", 0.9116, 0.08, 0.1929], ["O", 0.7735, 0.4989, 0.142], ["O", 0.6313, 0.5446, 0.5685], ["Ba", 0.6805, 0.6869, 0.3641], ["Pr", 0.9188, 0.4485, 0.2434], ["Pr", 0.3898, 0.7564, 0.449], ["Pr", 0.3139, 0.1907, 0.0179], ["Pr", 0.4969, 0.9948, 0.2242], ["N", 0.507, 0.8606, 0.3533], ["N", 0.0768, 0.5374, 0.181], ["Pr", 0.935, 0.1482, 0.0308], ["O", 0.6762, 0.7501, 0.1656], ["O", 0.7768, 0.8204, 0.5113], ["O", 0.7222, 0.2512, 0.6023], ["Pr", 0.5738, 0.2062, 0.5155], ["N", 0.8604, 0.4781, 0.6322], ["O", 0.5674, 0.0543, 0.8723], ["N", 0.0979, 0.8322, 0.1418], ["O", 0.8156, 0.5174, 0.8937], ["Pr", 0.6092, 0.1705, 0.0284], ["Ba", 0.6232, 0.8834, 0.9718], ["Ba", 0.1795, 0.7781, 0.7162], ["Pr", 0.4693, 0.4903, 0.4758], ["N", 0.5718, 0.0607, 0.6334], ["O", 0.3311, 0.6437, 0.0973], ["O", 0.866, 0.3093, 0.3721], ["O", 0.3063, 0.107, 0.8383], ["N", 0.8621, 0.7733, 0.0125], ["N", 0.6142, 0.6885, 0.8175], ["Ba", 0.0591, 0.7413, 0.3244], ["Ba", 0.1171, 0.0204, 0.2267], ["O", 0.08, 0.2153, 0.7321], ["Ba", 0.2825, 0.8342, 0.0215], ["Pr", 0.4466, 0.6989, 0.7366], ["Pr", 0.7978, 0.3696, 0.9996], ["Pr", 0.9683, 0.8963, 0.5468], ["O", 0.6203, 0.0909, 0.3812], ["O", 0.771, 0.9422, 0.7812], ["O", 0.346, 0.617, 0.5914], ["O", 0.8393, 0.5571, 0.3852]]}, "structure_after_r2scan": {"lattice_angstrom": [[12.209, -0.174, -0.214], [-0.174, 12.917, -0.576], [-0.214, -0.576, 12.503]], "sites_fractional": [["Pr", 0.7022, 0.8367, 0.7096], ["O", 0.101, 0.7311, 0.8865], ["Pr", 0.5749, 0.3953, 0.1879], ["Ba", 0.3239, 0.2626, 0.3173], ["O", 0.2311, 0.6733, 0.3835], ["Pr", 0.7354, 0.6265, 0.0419], ["Ba", 0.2399, 0.3409, 0.7389], ["O", 0.2722, 0.4393, 0.4157], ["N", 0.9401, 0.3261, 0.0857], ["O", 0.5437, 0.5546, 0.0924], ["N", 0.3517, 0.0939, 0.1662], ["Pr", 0.7209, 0.1262, 0.7277], ["O", 0.449, 0.8628, 0.1015], ["N", 0.5165, 0.8326, 0.6262], ["O", 0.8472, 0.7209, 0.741], ["Ba", 0.3873, 0.4862, 0.98], ["O", 0.287, 0.3631, 0.1469], ["N", 0.4757, 0.6148, 0.3529], ["Pr", 0.75, 0.4192, 0.4946], ["Pr", 0.7207, 0.5602, 0.7498], ["Pr", 0.7798, 0.1677, 0.2657], ["Ba", 0.9674, 0.3009, 0.5822], ["Pr", 0.9437, 0.8184, 0.8889], ["Pr", 0.176, 0.5625, 0.5252], ["O", 0.9937, 0.9964, 0.907], ["O", 0.7714, 0.1881, 0.9134], ["N", 0.054, 0.7194, 0.5534], ["O", 0.6604, 0.0255, 0.1262], ["Pr", 0.6202, 0.9405, 0.4926], ["Ba", 0.8459, 0.8874, 0.1897], ["O", 0.4907, 0.2964, 0.0233], ["Pr", 0.8828, 0.6523, 0.5619], ["O", 0.1206, 0.4471, 0.6452], ["N", 0.6964, 0.2632, 0.1435], ["Pr", 0.0933, 0.6856, 0.0711], ["Pr", 0.1151, 0.3824, 0.0533], ["Pr", 0.2623, 0.535, 0.2557], ["O", 0.1036, 0.9517, 0.6724], ["Ba", 0.0119, 0.5352, 0.8041], ["O", 0.9749, 0.9236, 0.384], ["O", 0.1279, 0.1959, 0.9908], ["O", 0.378, 0.8467, 0.8331], ["O", 0.1748, 0.4456, 0.8985], ["Pr", 0.4714, 0.708, 0.1809], ["Pr", 0.4498, 0.9927, 0.7437], ["Pr", 0.1255, 0.0835, 0.8094], ["N", 0.522, 0.3419, 0.3699], ["O", 0.9242, 0.0771, 0.1815], ["O", 0.7581, 0.492, 0.1525], ["O", 0.6069, 0.4972, 0.6005], ["Ba", 0.6832, 0.6847, 0.3489], ["Pr", 0.9096, 0.4427, 0.2508], ["Pr", 0.3954, 0.7531, 0.4549], ["Pr", 0.3224, 0.1965, 0.0302], ["Pr", 0.5045, 0.9951, 0.2321], ["N", 0.5028, 0.8634, 0.3576], ["N", 0.0757, 0.5334, 0.1978], ["Pr", 0.9439, 0.1419, 0.0207], ["O", 0.6673, 0.7584, 0.1598], ["O", 0.7659, 0.8, 0.5249], ["O", 0.7438, 0.2511, 0.5939], ["Pr", 0.5885, 0.2084, 0.4947], ["N", 0.8633, 0.4892, 0.6322], ["O", 0.6157, 0.0022, 0.8338], ["N", 0.1224, 0.8407, 0.1646], ["O", 0.7966, 0.5014, 0.9001], ["Pr", 0.6138, 0.1504, 0.0135], ["Ba", 0.6036, 0.8627, 0.9819], ["Ba", 0.1854, 0.7916, 0.7147], ["Pr", 0.4587, 0.4908, 0.4751], ["N", 0.5526, 0.0861, 0.6153], ["O", 0.306, 0.6261, 0.1043], ["O", 0.8644, 0.3113, 0.3734], ["O", 0.3154, 0.0874, 0.8587], ["N", 0.8947, 0.7407, 0.0371], ["N", 0.6233, 0.7077, 0.8261], ["Ba", 0.051, 0.7334, 0.334], ["Ba", 0.114, 0.0106, 0.2615], ["O", 0.0883, 0.2173, 0.7124], ["Ba", 0.2756, 0.9056, 0.015], ["Pr", 0.454, 0.711, 0.7392], ["Pr", 0.7844, 0.3595, 0.0017], ["Pr", 0.9533, 0.9095, 0.559], ["O", 0.6463, 0.0808, 0.3742], ["O", 0.8061, 0.9884, 0.6554], ["O", 0.3418, 0.6226, 0.596], ["O", 0.826, 0.5538, 0.3967]]}, "run_times": ["r²SCAN and HSE06 on the channel's crystal in our DFT code (4 atoms): 11 s on 16 vCPUs (Intel Xeon).", "melt, quench and vibrations of the glass with PET-MAD, 6 runs (87 atoms): 2,075 to 2,627 s each on 4 vCPUs (AMD EPYC).", "r²SCAN relaxation of the glass in our DFT code, 6 runs (87 atoms): 172 to 889 s each on 16 vCPUs (AMD EPYC).", "levels of the glass in our DFT code, once with HSE06 and twice with dielectric-dependent PBE0, 6 runs (87 atoms): 322 to 869 s each on 16 vCPUs (AMD EPYC, Intel Xeon).", "melt and quench of the insulator on the channel with PET-MAD, 10 runs (278 atoms): 1,157 to 2,460 s each on 16 vCPUs (AMD EPYC).", "r²SCAN relaxation of the stack in our DFT code, 10 runs (368 atoms): 766 to 3,175 s each on 16 vCPUs (AMD EPYC, Intel Xeon)."]}